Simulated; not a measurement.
{"formula": "NbV2Al", "space_group": "P4/mmm", "property": "magnetocrystalline anisotropy and orbital moments", "method": {"name": "r²SCAN with spin–orbit coupling, in the projected form, by second variation, summed by tetrahedra, without the spins' canting", "program": "dft", "known_error": "On 20 ferromagnetic metals in our tests, given their measured structures and orders, it had the measured easy direction for 16 and the anisotropy constant within a factor of two for 10, but another order can reverse its sign. r²SCAN has no unique form for spins that can tilt. On 60 random magnets with small cells, in the DFT code but with smearing, older PAW data and coarser k-meshes, the spin–orbit part in its multicollinear form, which we trust less, differed from the projected form's by a median of 21%, and had the other sign for 6."}, "notes": ["The anisotropy is for 0 K, and includes the dipolar energy. We haven't tested the orbital moments against measurements.", "The remaining notes are on the crystal's structure and ground state.", "r²SCAN can give a metal moments that are too large, or that the real one lacks, and can choose the wrong order.", "r²SCAN's large moments on V made several metals' volumes over 5% too large in our tests."], "values": {"anisotropy_constant_MJ_per_m3": -0.089, "anisotropy_energy_meV_per_magnetic_atom": -0.017, "easy_plane_at_right_angles_to": "c", "direction_is_clear_of_the_k_point_error": true, "orbital_moments_μB": {"spins along c": {"V": -0.027}, "spins along a": {"V": -0.028}}}, "structure": {"cell": {"a": 4.342, "c": 3.293}, "sites": [["Nb", "1a", 0, 0, 0], ["V", "2e", 0, 0.5, 0.5], ["Al", "1c", 0.5, 0.5, 0]], "relaxed_in": "r²SCAN", "starting_structure": "a calculated one from the Alexandria database"}, "ground_state": {"method": "r²SCAN", "program": "dft", "energy_above_hull_meV_per_atom": 76, "magnetic_order": "antiferromagnetic"}, "notes_on_the_results": {"notes": ["In the calculated order, spins are opposed in all of the V–V pairs at 3.07 Å and in all at 3.29 Å. The real crystal's pattern can be another.", "Spin–orbit coupling is added to the collinear state by second variation. In r²SCAN the spin moments within atomic spheres are V ±1.94 μB.", "The spins lie in the plane at right angles to c. Along c they cost 0.0173 meV per magnetic atom more, so K = −0.089 MJ/m³, to within about 0.004 from the k-points and how they are summed.", "In meV per magnetic atom, the energy along a less that along c is made of −0.0245 from spin–orbit coupling in second variation with smearing, +0.0015 from removing the smearing and +0.0057 from the dipolar fields between the atoms (without a sample's shape). Half the change in each element's spin–orbit energy is Nb −0.0059, V −0.0194, Al −0.0005. That splits what two elements cause together equally between them, and would add up to the first part if second order were exact.", "Orbital moments are means over a site's atoms, projected on orthogonalised (Löwdin) atomic orbitals, in second variation, and positive where parallel to the atom's spin.", "The dipolar part is summed over the spin density of the run without spin–orbit coupling. It leaves out each atom's field on itself, taking an atom to be all the points that lie nearest to it. With touching spheres as the atoms, it would be +0.0062 meV per magnetic atom, in place of +0.0057.", "In its projected form, r²SCAN sees the spin density only along the direction that is being tested, so a tilt of the spins away from that direction has no exchange field. Symmetry lets the spins cant when they lie along some of these directions. The projected form leaves out the energy of that canting, which can exceed the whole anisotropy, and reverse its sign.", "The finest k-mesh has 3,456 points. The directions' energies are summed on it by tetrahedra, which have no smearing but converge more slowly with the k-mesh. The density, the spin and orbital moments and the elements' shares have a Gaussian smearing of 0.1 eV. The PAW data and the cutoff, of 429 eV, are the defaults of the DFT code.", "The remaining notes are on the crystal's structure and ground state.", "The crystal lies 76 meV per atom above another structure of this formula, one built by analogy with a form of Mn₂NbAl, in space group Fm-3m."]}, "run_times": {"this_property": ["r²SCAN single point (8 atoms, 432 k-points, spin-polarised): 24 s on 4 vCPUs (Intel Xeon).", "NumPy and SciPy, dipolar sum over the spin density: 5 s on 4 vCPUs (Intel Xeon).", "r²SCAN single point with force-theorem magnetic anisotropy, continued from the converged state (8 atoms, 432 k-points, 3,456-point k-mesh for the non-self-consistent bands, spin-polarised): 3.0 min on 4 vCPUs (Intel Xeon).", "Together these used 14 vCPU-minutes."]}}